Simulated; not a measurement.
{"formula": "BaLuCo4O7", "space_group": "Cc", "property": "band gap", "method": {"name": "HSE06, without phonons or spin–orbit coupling", "program": "dft", "known_error": "In our tests on 44 magnetic insulators of 3d metals, HSE06 missed the measured gap, mostly an edge of absorption, by 0.7 eV on average, and was usually too wide."}, "notes": ["Whether the gap is direct is judged in the zone of the magnetic cell, which is twice as large as the crystal's primitive cell and folds its bands.", "The remaining notes are on the crystal's structure and ground state.", "r²SCAN+U can choose the wrong magnetic order, or give one to a crystal that really has none.", "With a U, an order of the d orbitals can distort a crystal far more than it really does."], "structure": {"cell": {"a": 6.271, "b": 10.834, "c": 10.236, "beta": 90.03}, "sites": [["Ba", "4a", 0, 0.1665, 0], ["Lu", "4a", 0.0094, 0.1685, 0.3771], ["Co", "4a", 0.0069, 0.4961, 0.4386], ["Co", "4a", 0.2592, 0.0925, 0.6861], ["Co", "4a", 0.2742, 0.4218, 0.1847], ["Co", "4a", 0.4911, 0.172, 0.1853], ["O", "4a", 0.0036, 0.4975, 0.2441], ["O", "4a", 0.0386, 0.0037, 0.2446], ["O", "4a", 0.2693, 0.2639, 0.2728], ["O", "4a", 0.2758, 0.1037, 0.5032], ["O", "4a", 0.276, 0.259, 0.7315], ["O", "4a", 0.2849, 0.4435, 0.9954], ["O", "4a", 0.4365, 0.1701, 0.998]], "relaxed_in": "r²SCAN+U (U = 2.3 eV on Co)", "starting_structure": "a calculated one from the Materials Project"}, "values": {"band_gap_eV": 2.03, "gap_type": "indirect", "least_direct_gap_eV": 2.1, "sizes_of_the_largest_moments_within_atomic_spheres_μB": {"Co": 2.85, "O": 0.23}}, "ground_state": {"method": "r²SCAN+U", "program": "dft", "energy_above_hull_meV_per_atom": 0, "band_gap_eV": 0.98, "magnetic_order": "antiferromagnetic"}, "notes_on_the_results": {"notes": ["The remaining notes are on the crystal's structure and ground state.", "The crystal's relaxation began in space group P6_3mc with 26 atoms in the primitive cell, and didn't keep that symmetry."]}, "run_times": {"this_property": ["HSE06 single point with band energies (52 atoms, 8 k-points, bands at 4 k-points, spin-polarised): 2.9 min on 32 vCPUs (Intel Xeon)."]}}